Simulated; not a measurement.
{"formula": "Ba2Cu2RhO6", "space_group": "R-3m", "property": "band gap", "method": {"name": "HSE06, without phonons or spin–orbit coupling", "program": "The DFT code, with its own PAW data", "known_error": "In our tests on 44 magnetic insulators of 3d metals, HSE06 missed the measured gap, mostly an edge of absorption, by 0.7 eV on average, and was usually too wide."}, "notes": ["An atomic sphere holds only a third to three quarters of a 4d or 5d ion's spin.", "The remaining notes are on the crystal's structure and ground state.", "r²SCAN binds monovalent Cu in oxides too weakly against divalent Cu and the metal, by about 0.1 eV for each Cu atom in our test against measurement. So it makes Cu₂O unstable against CuO and Cu, though the real one is stable.", "Without a U, r²SCAN can turn an insulating oxide or halide with moments into a metal.", "r²SCAN can give a metal moments that are too large, or that the real one lacks, and can choose the wrong order."], "caution": "Some of these results are doubtful; see the notes after them.", "values": {"band_gap_eV": 1.25, "gap_type": null, "least_direct_gap_eV": null, "sizes_of_the_largest_moments_within_atomic_spheres_μB": {"Rh": 0.69, "Cu": 0.64, "O": 0.16}}, "structure": {"cell": {"a": 5.824, "c": 15.899}, "sites": [["Ba", "6c", 0, 0, 0.2223], ["Cu", "6c", 0, 0, 0.4129], ["Rh", "3a", 0, 0, 0], ["O", "18h", 0.1525, 0.8475, 0.0801]], "relaxed_in": "r²SCAN", "starting_structure": "a calculated one from the Alexandria database"}, "ground_state": {"method": "r²SCAN", "program": "dft", "energy_above_hull_meV_per_atom": 98, "band_gap_eV": 0.0, "magnetic_order": "ferromagnetic", "kind_of_order_is_decided_in_this_method": false}, "notes_on_the_results": {"notes": ["By itself the majority spin has a gap of 2.71 eV, and the minority spin one of 1.25.", "The band edges were sought over the whole zone, but the least direct gap wasn't.", "HSE06's state is the lowest that the DFT code found in a search among other orbitals, spin states and valences, in the ground state's cell and magnetic order.", "It lies 59 meV per atom below the state that HSE06 reaches without a search, which has no gap.", "Its electrons have less symmetry than the structure, which wasn't relaxed in that state.", "A distortion would probably widen the gap.", "The search can miss a lower state, and doesn't try orders of the charges or orbitals that need a larger cell.", "The gap is from a k-mesh of 100 points, and changes by under 1% on one of 294.", "HSE06 can hold up moments and open a false gap in a compound of a 4d or 5d metal that is really a metal, as many ruthenates and molybdates are.", "The structure was relaxed as a metal's, since r²SCAN leaves it no gap.", "The remaining notes are on the crystal's structure and ground state.", "The magnetic order is undecided, since the lowest states are too close to rank with confidence.", "The Rh ions lie on a symmetry axis and, by a rough count from the net moment, may have their d level partly filled, and no run started from a Jahn–Teller distortion that alternates from ion to ion. So r²SCAN could have missed a gap that needs such a distortion, or an order of the orbitals or charges.", "The ground state leaves out spin–orbit coupling, which is strong on Rh, and can change or remove the moments, and with them the order and any gap."]}, "run_times": {"this_property": ["HSE06 single point (11 atoms, 100 k-points, spin-polarised): 92 s on 16 vCPUs (Intel Xeon).", "HSE06 search for a lower state of the electrons (11 atoms, 100 k-points, spin-polarised): 20 min on 16 vCPUs (Intel Xeon).", "HSE06 single point with a search for the band edges (11 atoms, 100 k-points, spin-polarised): 67 s on 16 vCPUs (Intel Xeon).", "HSE06 single point with a search for the band edges, on a denser k-mesh (11 atoms, 294 k-points, spin-polarised): 2.6 min on 16 vCPUs (Intel Xeon).", "Together these used 6.7 vCPU-hours."]}}